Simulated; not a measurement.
{"formula": "Ti2NbIr", "space_group": "P4_2/mmc", "property": "Bader charges", "method": {"name": "r²SCAN, with Bader's analysis of the density", "program": "our DFT code", "known_error": "In our tests on over 100 crystals, our DFT code's and VASP's mean charges of an element differed by 0.01 e in the median, and by about 0.3 e at most, in perchlorates, where our DFT code's match a calculation with all the electrons."}, "notes": ["A Bader charge is not an oxidation state: in a salt it's usually smaller, and in an alloy it also counts how the atoms share the space.", "Our own script averages the atoms' charges, and gives any maximum of the density on a bond between two like atoms of a non-metal or metalloid to those atoms.", "Electrons between the atoms, as in an electride, count as an atom's unless the density has a maximum there.", "The values leave out spin–orbit coupling."], "caution": "The crystal's structure or ground state is in some doubt; see the notes after the results.", "values": {"mean_charges_e": {"Ti": 1.05, "Nb": 0.58, "Ir": -2.69}, "mean_basin_volumes_Å3": {"Ti": 11.3, "Nb": 15.4, "Ir": 26.5}}, "structure": {"cell": {"a": 5.071, "c": 5.02}, "sites": [["Ti", "4j", 0.2492, 0, 0], ["Nb", "2f", 0.5, 0.5, 0.25], ["Ir", "2c", 0, 0.5, 0]], "relaxed_in": "r²SCAN", "starting_structure": "a calculated one from the Open Quantum Materials Database"}, "ground_state": {"method": "r²SCAN", "program": "our DFT code", "energy_above_hull_meV_per_atom": 0, "magnetic_order": "antiferromagnetic", "kind_of_order_is_decided_in_this_method": false}, "notes_on_the_results": {"notes": ["The remaining notes are on the crystal's structure and ground state.", "The magnetic order is undecided, since the lowest states are too close to rank with confidence. DFT often gives a metal weak moments that the real one lacks, so this one's may not be real."]}, "run_times": {"this_property": ["Our DFT code, r²SCAN single point with Bader charges (8 atoms, 686 k-points, spin-polarised): 31 s on 16 vCPUs (AMD EPYC)."]}}